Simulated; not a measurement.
{"reaction": "[Cu(H₂O)₄]⁺ + NH₃ ⇌ [Cu(NH₃)(H₂O)₂]⁺ + 2 H₂O", "what": "Binding of NH₃, to give Cu(I) with 1 × ammonia, at a net charge of +1", "ligand": {"name": "ammonia", "as_a_neutral_molecule": "NH₃", "SMILES_without_its_movable_protons,_and_with_its_donors_numbered": "[NH3:1]"}, "about": "An equilibrium in water at 25 °C and infinite dilution, of the sort that decides what wet etches, cleans and polishes dissolve and keep in solution. A complex here has one central atom, and is given in its lowest form found, with whatever number of bound waters that has. Ions and ligands are crossed to fill series, so many of these species would really precipitate, polymerise or react further, or form too slowly to be seen, and none of that is considered.", "series": ["Binding of NH₃, to give M(I) with 1 × ammonia, at a net charge of +1", "Binding of L, with a charge of 0, to give Cu(I) with 1 × L, at a net charge of +1", "Binding of NH₃, to give Cu(I) with n × ammonia, at a net charge of +1"], "method": {"solvent": "There are two models of the water, both inside a continuum. The fuller one gives each solute 12 explicit outer waters, beyond any that are bound to its centre. The other has no outer waters. The continuum has no hydrogen bonds, and hydrates small or highly charged ions too weakly, so without outer waters a reaction that neutralises charge is often too favourable by many powers of ten.", "structures": "The learned potential OrbMol-v2, with a cheap continuum and corrections from DFT, searched the number of bound waters, the donors, the protons' places, the shape and the conformation. The lowest forms were then relaxed in B3LYP-D4 by PySCF, in C-PCM water with SMD's radii, with def2-SVP on H to F, def2-TZVP on heavier atoms (less the main groups' f functions), and diffuse functions on N, chalcogens and halogens. They were ranked by their free energy in ωB97M-V, the main method, less 8 kJ/mol for each bound water, which is our estimate of its gain from outer waters. The lowest was given outer waters, as were any close second and any likely form with one or two more bound waters, which may last only among outer ones. The lowest of those was then taken, by that method and the potential's vibrations, or by DFT's own where those were in doubt. It's used in every method. The model with no outer waters uses the form from which that cluster was begun, which needn't be its own lowest. Except under its clusters, a species is described below as it is with no outer waters.", "outer_waters": "The learned potential searched about 250 arrangements of the outer waters on that form, and B3LYP-D4 relaxed the whole of the likeliest cluster in which the solute keeps its protons and ligands. Its vibrations are from one-sided differences of DFT's forces, less the potential's estimate of their anharmonic error. A solute X has the chemical potential of X(H₂O)₁₂, less that of (H₂O)₁₂ at a twelfth of the liquid's concentration. One minimum so stands for the liquid's many arrangements. Bound waters may come off as it relaxes, which leaves more than 12 outer ones, and those further ones are subtracted at water's own chemical potential. The solute's conformation isn't searched again among the waters, so it may keep an inner hydrogen bond that they would really open. A free ligand, or an ion with only water's ligands, usually has the mean of two or three independent searches. Any CCSD(T) value with outer waters is ωB97M-V's, plus what CCSD(T) changes in the reaction without them, in which each proton is for this counted as H₃O⁺ less H₂O. There is none if a species has another form among the waters.", "free_energies": "All methods share the terms for nuclear motion: a rigid rotor with B3LYP-D4's unscaled harmonic vibrations, from differences of its forces, with Grimme's free-rotor entropy for modes under about 100 cm⁻¹. Small imaginary wavenumbers, which waters' nearly free turns often give, count as real. The terms include the spin's multiplicity and the symmetry number, which for a complex and its clusters is that of its donors on the nearest ideal polyhedron, halved if it's chiral and its ligand isn't. A linear complex has the whole molecule's, if that is larger. Other forms, conformers and orbital degeneracy aren't counted. Solutes are at 1 mol/L, and water is the pure liquid.", "energies": "Final energies are single points by PySCF, in the def2-TZVPD basis with density fitting, in SMD's continuum of water at 25 °C, with SMD18's radii for Br and I and at least 2 Å for each metal. Elements past Kr have def2's scalar-relativistic core potentials, and there is no other relativity, no spin–orbit coupling and no counterpoise correction. The second continuum is C-PCM, with 1.2 times the van der Waals radii (1.32 Å for H, and at least 2.4 Å for metals) and no surface tensions. The values in a vacuum are on the same structures. There most ions with two or more negative charges don't bind their last electrons, which only the basis holds in. CCSD(T) is a composite estimate of its basis limit in a vacuum, with ωB97M-V's solvation energy added: Hartree–Fock in quadruple zeta, MP2's correlation extrapolated from triple and quadruple zeta (both by PySCF), and Psi4's DLPNO-CCSD(T) less its local MP2 in triple zeta, with its normal cut-offs, but for a tight one on pairs and looser ones on triples. The bases are jun-cc-pV(n+d)Z for H, B to F and Al to Cl, cc-pwCVnZ for the d block, and aug-cc-pwCVnZ less its highest diffuse shell for the heavier p block, with core potentials from Cu on. The d block's outer cores and the heavier p block's d shells are correlated, and other cores are frozen. On 14 small reactions of ours, the local approximation was 0.014 eV (0.6% of their mean size) from canonical CCSD(T) on average, and at most 0.04 eV (3%), and bound every complex a little too weakly.", "water": "With outer waters, a water molecule's chemical potential is the step from (H₂O)₁₂ to (H₂O)₁₃, by the means of about 16 searches of each. Without them, it's that of one molecule in the continuum, at 55.34 mol/L.", "properties": "Charges, spins and Wiberg's bond orders are of ωB97M-V's orbitals in SMD, in intrinsic atomic orbitals that are built on the free atoms' Hartree–Fock orbitals. The frontier levels are that calculation's too, where the lowest empty one is often a diffuse state, and the dipole is about the centre of mass.", "tests": "Of 464 species that were searched again with twice the starts, 13 came out over 14 kJ/mol lower with outer waters, which is 2.5 powers of ten in a constant, and 13 as much higher. The largest fall was 25 kJ/mol. Of 925 searches of outer waters on ions that had several, 1 ended over 25 kJ/mol above their middle one, or the lower of two. Such a stray is left out, but wouldn't be noticed in a complex with a ligand, which nearly always has only one. In 189 reactions with no outer waters, ωB97M-V/def2-QZVPPD was 2.9 kJ/mol from the main method on average (4.2% of their free energies' mean size). In 189 reactions with no outer waters, ωB97M-V by Psi4 was 0.9 kJ/mol from the main method on average (1.3% of their free energies' mean size).", "runs": "The runs below include those on rival forms, whose warnings needn't apply to the forms that are used."}, "results": [{"model": "with 12 outer waters", "equation": "[Cu(H₂O)₄]⁺ + NH₃ ⇌ [Cu(NH₃)(H₂O)₂]⁺ + 2 H₂O", "known_error": "Against 553 binding constants that were measured, or follow from measured constants, ωB97M-V's values with 12 outer waters were 2.5 powers of ten off on average (50% of their mean size), with a mean error of +1.8. The other methods' average misses were: PBE0-D3(BJ) 3.3, r²SCAN-D4 2.9, CCSD(T) 2.5 (on 131). Between like-charged cases that differ only in the ion or the ligand, the 2741 changes were off by 67% of their measured mean size, and 92% of the 1754 of a power of ten or more had the right sign. Within one oxidation state, the 2708 changes were off by 67% of their measured mean size, and 92% of the 1736 of a power of ten or more had the right sign. The check of ωB97M-V, whose marks were 2 powers of ten, 50% and 85%, was missed. For the 270 with a ligand that we class, like this one, as binding by one donor, the mean error was +0.3, with a standard deviation of 1.9. For the 8 with this case's charges, the mean error was +0.3, with a standard deviation of 1.5. For the 5 with this ion, the mean error was −1.1, with a standard deviation of 1.3. For the 23 with this ligand, the mean error was +1.3, with a standard deviation of 1.1.", "scatter": "Independent searches of one solute's outer waters scatter by about 6 kJ/mol, which here is a standard deviation of about 1.4 in the value.", "log₁₀ K of binding": {"ωB97M-V": 5.5, "PBE0-D3(BJ)": 6.5, "r²SCAN-D4": 6.9, "CCSD(T)": 8.4}, "agreement": "The 4 methods agree in sign, and span 2.9, or 53% of ωB97M-V's value. They share the structures and the model of the water, whose errors aren't in that spread."}, {"model": "with no outer waters", "equation": "[Cu(H₂O)₄]⁺ + NH₃ ⇌ [Cu(NH₃)(H₂O)₂]⁺ + 2 H₂O", "known_error": "Against 553 binding constants that were measured, or follow from measured constants, ωB97M-V's values with no outer waters were 9.3 powers of ten off on average (185% of their mean size), with a mean error of +9.3. The other methods' average misses were: PBE0-D3(BJ) 10.0, r²SCAN-D4 10.1, LC-ωPBE-D3(BJ) 10.4, CCSD(T) 9.1 (on 188). Between like-charged cases that differ only in the ion or the ligand, the 2741 changes were off by 121% of their measured mean size, and 93% of the 1754 of a power of ten or more had the right sign. Within one oxidation state, the 2708 changes were off by 120% of their measured mean size, and 93% of the 1736 of a power of ten or more had the right sign. The check of ωB97M-V, whose marks were 2 powers of ten, 50% and 85%, was missed. For the 270 with a ligand that we class, like this one, as binding by one donor, the mean error was +6.9, with a standard deviation of 5.1. For the 8 with this case's charges, the mean error was +3.2, with a standard deviation of 1.3. For the 5 with this ion, the mean error was +1.9, with a standard deviation of 2.8. For the 23 with this ligand, the mean error was +3.0, with a standard deviation of 1.5.", "log₁₀ K of binding": {"ωB97M-V": 9.1, "PBE0-D3(BJ)": 10.1, "r²SCAN-D4": 10.5, "LC-ωPBE-D3(BJ)": 10.6, "CCSD(T)": 11.9}, "agreement": "The 5 methods agree in sign, and span 2.8, or 31% of ωB97M-V's value. They share the structures and the model of the water, whose errors aren't in that spread.", "in_another_continuum": {"ωB97M-V in C-PCM": 7.8}}], "free_energy's_parts_kJ_per_mol": {"ωB97M-V energy in a vacuum": -9.1, "ωB97M-V SMD solvation": -31.7, "B3LYP-D4 nuclear motion, with spin and symmetry": -10.9, "total with no outer waters": -51.7, "ωB97M-V change to the model with outer waters": 20.1, "total with 12 outer waters": -31.6}, "second_search": {"about": "The species were searched again, with twice the starts and other random numbers, and their outer waters once more. The record's other values are the first search's.", "equation": "[Cu(H₂O)₄]⁺ + NH₃ ⇌ [Cu(NH₃)(H₂O)₃]⁺ + H₂O", "ωB97M-V's log₁₀ K of binding": {"with 12 outer waters": 5.2, "with no outer waters": 7.3}, "ωB97M-V_free_energy_above_the_first_search's_form_with_no_outer_waters_kJ_per_mol": {"[Cu(H₂O)₄]⁺": 2.0, "NH₃": 0.0, "[Cu(NH₃)(H₂O)₂]⁺": 11.8}}, "species": [{"species": "[Cu(H₂O)₄]⁺", "spin": "singlet", "coordination_number": 4, "shape": "tetrahedral", "bonds_to_the_centre": [{"donor": "H₂O", "B3LYP-D4_lengths_Å": [2.13, 2.135, 2.158, 2.171], "ωB97M-V_bond_orders": [0.12, 0.11, 0.1, 0.1]}], "ωB97M-V_charges_e": {"Cu": 0.76, "H₂O, on average": 0.06}, "most_positive_proton": {"on": "O", "ωB97M-V_charge_e": 0.43, "B3LYP-D4_bond_length_Å": 0.97}, "ωB97M-V_levels_eV": {"highest filled": -8.526, "lowest empty": 0.333}, "ωB97M-V_dipole_D": 4.19, "ωB97M-V_SMD_solvation_energy_kJ_per_mol": -285.2, "CCSD_T1_diagnostic": 0.0129, "B3LYP-D4_zero_point_energy_kJ_per_mol": 247.7, "B3LYP-D4_symmetric_stretch_of_the_bonds_to_the_centre_cm⁻¹": 277, "symmetry_number": 12, "searched": {"relaxations by the learned potential": 264, "constitutions ranked by DFT": 9, "forms that DFT began to relax": 6}, "other_forms": [{"form": "[Cu(H₂O)₃]⁺", "spin": "singlet", "shape": "T-shaped", "donors": {"H₂O": 3}, "free_energy_above_it_with_no_outer_waters_kJ_per_mol": {"ωB97M-V": -3.2, "PBE0-D3(BJ)": -3.8, "r²SCAN-D4": -4.4, "LC-ωPBE-D3(BJ)": -6.5}}, {"form": "[Cu(H₂O)₂]⁺", "spin": "singlet", "shape": "linear", "donors": {"H₂O": 2}, "free_energy_above_it_with_no_outer_waters_kJ_per_mol": {"ωB97M-V": -0.9, "PBE0-D3(BJ)": -2.3, "r²SCAN-D4": 0.8, "LC-ωPBE-D3(BJ)": -6.2}}], "forms_compared_with_outer_waters": {"about": "Each is from its own search, and as DFT left it. Their free energies are by ωB97M-V and the learned potential's vibrations, and are unsure by about 10 kJ/mol. ", "forms": [{"form": "[Cu(H₂O)₄]⁺", "spin": "singlet", "shape": "tetrahedral", "donors": {"H₂O": 4}, "free_energy_kJ_per_mol": 0}, {"form": "[Cu(H₂O)₃]⁺", "spin": "singlet", "shape": "trigonal planar", "donors": {"H₂O": 3}, "free_energy_kJ_per_mol": 6}]}, "its_clusters_with_outer_waters": [{"hydrogen_bonds_given_to_the_outer_waters": 8, "hydrogen_bonds_taken_from_them": 4, "ωB97M-V_charge_on_them_e": 0.31, "B3LYP-D4_bonds_to_the_centre_Å": {"H₂O": [2.062, 2.175, 2.176, 2.201]}, "ωB97M-V_chemical_potential_less_that_with_no_outer_waters_kJ_per_mol": -1.8}, {"hydrogen_bonds_given_to_the_outer_waters": 8, "hydrogen_bonds_taken_from_them": 4, "ωB97M-V_charge_on_them_e": 0.32, "B3LYP-D4_bonds_to_the_centre_Å": {"H₂O": [2.064, 2.183, 2.183, 2.208]}, "ωB97M-V_chemical_potential_less_that_with_no_outer_waters_kJ_per_mol": -3.8}]}, {"species": "NH₃", "spin": "singlet", "most_positive_proton": {"on": "N", "ωB97M-V_charge_e": 0.304, "B3LYP-D4_bond_length_Å": 1.023}, "ωB97M-V_most_negative_donor's_charge_e": -0.91, "ωB97M-V_levels_eV": {"highest filled": -10.225, "lowest empty": 1.528}, "ωB97M-V_dipole_D": 2.06, "ωB97M-V_SMD_solvation_energy_kJ_per_mol": -13.8, "CCSD_T1_diagnostic": 0.0081, "B3LYP-D4_zero_point_energy_kJ_per_mol": 88.7, "symmetry_number": 3, "searched": {"relaxations by the learned potential": 88, "constitutions ranked by DFT": 1, "forms that DFT began to relax": 1}, "its_clusters_with_outer_waters": [{"hydrogen_bonds_given_to_the_outer_waters": 0, "hydrogen_bonds_taken_from_them": 1, "ωB97M-V_charge_on_them_e": -0.11, "ωB97M-V_chemical_potential_less_that_with_no_outer_waters_kJ_per_mol": 13.4}, {"hydrogen_bonds_given_to_the_outer_waters": 0, "hydrogen_bonds_taken_from_them": 1, "ωB97M-V_charge_on_them_e": -0.12, "ωB97M-V_chemical_potential_less_that_with_no_outer_waters_kJ_per_mol": 7.4}, {"hydrogen_bonds_given_to_the_outer_waters": 1, "hydrogen_bonds_taken_from_them": 1, "ωB97M-V_charge_on_them_e": -0.1, "ωB97M-V_chemical_potential_less_that_with_no_outer_waters_kJ_per_mol": 12.0}]}, {"species": "[Cu(NH₃)(H₂O)₂]⁺", "spin": "singlet", "coordination_number": 3, "shape": "distorted T-shaped", "opposite_each_other": ["H₂O and NH₃"], "bonds_to_the_centre": [{"donor": "NH₃", "B3LYP-D4_lengths_Å": [1.941], "ωB97M-V_bond_orders": [0.27]}, {"donor": "H₂O", "B3LYP-D4_lengths_Å": [1.978, 2.33], "ωB97M-V_bond_orders": [0.17, 0.06]}], "ωB97M-V_charges_e": {"Cu": 0.72, "NH₃": 0.15, "H₂O, on average": 0.06}, "most_positive_proton": {"on": "O", "ωB97M-V_charge_e": 0.441, "B3LYP-D4_bond_length_Å": 0.971}, "ωB97M-V_levels_eV": {"highest filled": -8.848, "lowest empty": 0.523}, "ωB97M-V_dipole_D": 1.2, "ωB97M-V_SMD_solvation_energy_kJ_per_mol": -269.2, "CCSD_T1_diagnostic": 0.0162, "B3LYP-D4_zero_point_energy_kJ_per_mol": 224.5, "symmetry_number": 1, "searched": {"relaxations by the learned potential": 264, "constitutions ranked by DFT": 8, "forms that DFT began to relax": 6}, "other_forms": [{"form": "[Cu(NH₃)(H₂O)₃]⁺", "spin": "singlet", "shape": "tetrahedral", "donors": {"NH₃": 1, "H₂O": 3}, "free_energy_above_it_with_no_outer_waters_kJ_per_mol": {"ωB97M-V": 10.7, "PBE0-D3(BJ)": 12.8, "r²SCAN-D4": 10.8, "LC-ωPBE-D3(BJ)": 14.2}}, {"form": "[Cu(NH₃)(H₂O)]⁺", "spin": "singlet", "shape": "linear", "donors": {"NH₃": 1, "H₂O": 1}, "free_energy_above_it_with_no_outer_waters_kJ_per_mol": {"ωB97M-V": -2.7, "PBE0-D3(BJ)": -3.7, "r²SCAN-D4": 0.9, "LC-ωPBE-D3(BJ)": -4.7}}], "B3LYP-D4_harmonic_wavenumbers_cm⁻¹": "30i 41 66 98 99 123 169 258 352 355 397 476 591 608 617 1217 1576 1581 1581 1583 3448 3546 3553 3752 3762 3822 3839", "B3LYP-D4_atoms_Å": "Cu 0.000 0.000 0.000; N -1.215 1.472 0.350; H -2.154 1.325 -0.030; H -0.871 2.350 -0.052; H -1.327 1.636 1.355; O 1.892 0.329 1.320; O 0.808 -1.678 -0.666; H 2.182 -0.477 1.776; H 0.493 -2.006 -1.524; H 1.778 -1.668 -0.728; H 1.740 0.970 2.033", "forms_compared_with_outer_waters": {"about": "Each is from its own search, and as DFT left it. Their free energies are by ωB97M-V and the learned potential's vibrations, and are unsure by about 10 kJ/mol. ", "forms": [{"form": "[Cu(NH₃)(H₂O)₂]⁺", "spin": "singlet", "shape": "T-shaped", "donors": {"NH₃": 1, "H₂O": 2}, "free_energy_kJ_per_mol": 0}, {"form": "[Cu(NH₃)(H₂O)₃]⁺", "spin": "singlet", "shape": "seesaw", "donors": {"NH₃": 1, "H₂O": 3}, "free_energy_kJ_per_mol": 13}]}, "its_clusters_with_outer_waters": [{"hydrogen_bonds_given_to_the_outer_waters": 6, "hydrogen_bonds_taken_from_them": 3, "ωB97M-V_charge_on_them_e": 0.2, "B3LYP-D4_bonds_to_the_centre_Å": {"NH₃": [1.926], "H₂O": [1.936, 2.533]}, "ωB97M-V_chemical_potential_less_that_with_no_outer_waters_kJ_per_mol": 10.2}], "the_first_cluster's_B3LYP-D4_atoms_Å": "Cu 0.000 0.000 0.000; N -1.631 0.457 0.917; H -1.677 -0.022 1.822; H -2.470 0.191 0.394; H -1.704 1.466 1.115; O 0.974 -1.108 2.058; O 1.529 -0.356 -1.134; H 1.736 -1.648 2.369; H 1.228 -0.790 -1.983; H 2.165 -1.011 -0.733; H 0.411 -0.887 2.841; O -0.563 -3.150 0.896; H -0.052 -2.418 1.314; H -1.422 -2.759 0.674; O 2.933 1.983 -0.619; H 2.482 1.195 -0.995; H 3.838 1.947 -0.965; O 4.779 -0.208 3.142; H 4.107 0.366 2.693; H 5.590 -0.106 2.621; O 1.065 -3.786 -1.272; H 0.414 -3.604 -0.553; H 1.890 -3.376 -0.933; O 2.006 2.949 3.905; H 2.274 2.333 3.174; H 2.144 3.840 3.551; O 3.187 -2.256 -0.219; H 4.077 -2.262 -0.603; H 3.308 -2.367 0.757; O -1.716 3.324 1.825; H -1.324 3.053 2.689; H -1.032 3.863 1.401; O 3.352 -2.416 2.491; H 3.970 -1.705 2.805; H 3.572 -3.220 2.984; O -0.611 2.380 4.182; H -0.944 2.773 5.003; H 0.353 2.629 4.133; O 2.694 1.144 2.002; H 2.040 0.410 1.952; H 2.810 1.468 1.075; O -0.825 -0.343 3.942; H -0.751 0.630 4.105; H -0.815 -0.754 4.819; O 0.609 -1.846 -3.140; H 1.182 -1.995 -3.907; H 0.733 -2.642 -2.558"}], "run_times": ["a search by a learned potential (OrbMol-v2, with a cheap continuum), with single points by B3LYP-D4 in C-PCM water in PySCF, 5 runs (3 to 16 atoms): 18 to 108 s each on 8 vCPUs (AMD EPYC, Intel Xeon).", "relaxation of the likeliest forms by B3LYP-D4 in C-PCM water, in PySCF, 6 runs (3 to 14 atoms): 17 to 365 s each on 4 vCPUs (AMD EPYC).", "a search by a learned potential (OrbMol-v2, with a cheap continuum), with single points and forces by B3LYP-D4 in C-PCM water in PySCF, 2 runs (13 to 14 atoms): 83 to 92 s each on 8 vCPUs (AMD EPYC).", "vibrations by B3LYP-D4 in C-PCM water, in PySCF, 15 runs (3 to 14 atoms): 5 to 315 s each on 4 vCPUs (AMD EPYC, Intel Xeon).", "def2-TZVPD single points in PySCF, in four functionals in SMD water, and in ωB97M-V also in C-PCM and a vacuum, 17 runs (3 to 16 atoms): 11 to 311 s each on 4 vCPUs (AMD EPYC, Intel Xeon).", "a search of outer waters by a learned potential (OrbMol-v2, with a cheap continuum), 14 runs (40 to 50 atoms): 447 to 1,100 s each on 32 vCPUs (AMD EPYC, Intel Xeon).", "relaxation with outer waters by B3LYP-D4 in C-PCM water, in PySCF, 14 runs (40 to 50 atoms): 252 to 983 s each on 16 vCPUs (AMD EPYC, Intel Xeon).", "def2-TZVPD single points in PySCF, in three functionals in SMD water, 10 runs (46 to 50 atoms): 620 to 1,071 s each on 16 vCPUs (AMD EPYC, Intel Xeon).", "vibrations with outer waters by B3LYP-D4 in C-PCM water, in PySCF, 13 runs (40 to 50 atoms): 763 to 2,450 s each on 32 vCPUs (AMD EPYC, Intel Xeon).", "def2-TZVPD single points in PySCF, in three functionals in SMD water, 4 runs (40 atoms): 647 to 699 s each on 8 vCPUs (AMD EPYC).", "a search by a learned potential (OrbMol-v2, with a cheap continuum), with single points by B3LYP-D4 in C-PCM water in PySCF, 2 runs (16 to 17 atoms): 84 to 140 s each on 16 vCPUs (AMD EPYC).", "relaxation of the likeliest forms by B3LYP-D4 in C-PCM water, in PySCF, 3 runs (7 to 17 atoms): 47 to 671 s each on 8 vCPUs (AMD EPYC).", "a search by a learned potential (OrbMol-v2, with a cheap continuum), with single points and forces by B3LYP-D4 in C-PCM water in PySCF, 2 runs (14 to 16 atoms): 69 to 82 s each on 16 vCPUs (Intel Xeon)."]}